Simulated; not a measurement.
{"formula": "La4AuAsTe2", "space_group": "P2/m", "property": "electric field gradients and quadrupole couplings", "method": {"name": "r²SCAN+rVV10", "program": "dft", "known_error": "These runs use the DFT code's usual PAW data, as the ground state did."}, "notes": ["The gradients are for atoms at rest. Vzz is the tensor's principal value of largest size. A coupling is the size of eQVzz/h, for the isotope's tabulated quadrupole moment Q (Stone, IAEA, INDC(NDS)-0833, 2021). A site's number counts its element's sites in the structure's order.", "Spin–orbit coupling is left out, which can move the gradients at and beside Au and Te. In our tests it moved some heavy elements' by next to nothing, and Bi's in Bi₂Se₃ by over half.", "The gradients are those of the magnetic state, whose order, uneven filling of the orbitals or slight distortion can give a site a gradient or an asymmetry that the structure's symmetry forbids. Where it makes a site's atoms differ, the largest is given. An NQR line leaves out the hyperfine field of that order, which would split it."], "caution": "Some of these results are doubtful; see the notes after them.", "values": {"sites": {"La1": {"Vzz_1e21_V_per_m2": -0.78, "asymmetry": 0.9, "isotope": "139La", "quadrupole_coupling_size_MHz": 3.89, "highest_NQR_line_MHz": 0.761}, "La2": {"Vzz_1e21_V_per_m2": -3.49, "asymmetry": 0.83, "isotope": "139La", "quadrupole_coupling_size_MHz": 17.4, "highest_NQR_line_MHz": 3.45}, "Au": {"Vzz_1e21_V_per_m2": -18.9, "asymmetry": 0.67, "Vzz_axis": "towards a neighbouring La", "isotope": "197Au", "quadrupole_coupling_size_MHz": 249, "highest_NQR_line_MHz": 134}, "As": {"Vzz_1e21_V_per_m2": 1.45, "asymmetry": 0.4, "isotope": "75As", "quadrupole_coupling_size_MHz": 10.9, "highest_NQR_line_MHz": 5.61}, "Te1": {"Vzz_1e21_V_per_m2": 1.44, "asymmetry": 0.18}, "Te2": {"Vzz_1e21_V_per_m2": -0.55, "asymmetry": 0.83}}}, "structure": {"cell": {"a": 7.802, "b": 4.388, "c": 7.841, "beta": 108.91}, "sites": [["La", "2m", 0.2637, 0, 0.7706], ["La", "2n", 0.2435, 0.5, 0.2279], ["Au", "1a", 0, 0, 0], ["As", "1e", 0.5, 0.5, 0], ["Te", "1f", 0, 0.5, 0.5], ["Te", "1g", 0.5, 0, 0.5]], "relaxed_in": "r²SCAN+rVV10", "starting_structure": "a calculated one from the Alexandria database"}, "ground_state": {"method": "r²SCAN+rVV10", "program": "dft", "energy_above_hull_meV_per_atom": 57, "magnetic_order": "ferromagnetic", "kind_of_order_is_decided_in_this_method": false}, "notes_on_the_results": {"notes": ["By Löwdin's projections in the DFT code, Au's d orbitals hold 9.56 electrons, and dxy + dx²−y² − (dxz + dyz)/2 − dz² is −0.01, with z along the axis of Vzz. These counts move charge from anions to cations, so they compare only between sites with like neighbours, and to about 0.03 electron. A positive imbalance makes Vzz more positive, but uneven p orbitals, which aren't counted, often outweigh it.", "The gradient at Au is less sure than the known error says. Those of linear gold(I) were 11 to 38% too small, and those of square-planar gold(III) up to 1.9 mm/s off, most of all where the measured one is near zero.", "At La1, La2, As, Te1 and Te2, a coarser mesh of k-points may change the gradient by up to a quarter, or by 0.04 × 10²¹ V/m² where it is small.", "Where the asymmetry is near 1, Vzz's sign and axis say little.", "The remaining notes are on the crystal's structure and ground state.", "The magnetic order is undecided, since the lowest states are too close to rank with confidence. DFT often gives a metal weak moments that the real one lacks, so this one's may not be real."]}, "run_times": {"this_property": ["r²SCAN+rVV10 single point with electric field gradients (8 atoms, 1,620 k-points, spin-polarised): 6.2 min on 16 vCPUs (Intel Xeon).", "r²SCAN+rVV10 single point with electric field gradients on a coarser k-mesh as a check (8 atoms, 770 k-points, spin-polarised): 2.1 min on 16 vCPUs (Intel Xeon).", "r²SCAN+rVV10 single point (8 atoms, 336 k-points, spin-polarised): 79 s on 16 vCPUs (AMD EPYC).", "Together these used 2.6 vCPU-hours."]}}